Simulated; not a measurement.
{"formula": "Bi2ZnF11", "space_group": "Ibam", "property": "orbital make-up of the electronic states", "method": {"name": "r²SCAN, with Löwdin's projections of the states", "program": "our DFT code", "known_error": "In our tests on 61 crystals, our DFT code and VASP agreed within 0.05 eV on a centre and 1 point on a share nine times in ten, but another choice of orbitals often changes a share by 10 to 60% of itself, and typically moves a centre by 0.1 eV, or by 0.3 for an early metal's d and 0.7 for a metal's p."}, "notes": ["Our DFT code projects the states on free atoms' orbitals, made orthogonal by Löwdin's method, and our own script averages over energy, so counts and shares are approximate.", "A shell's centre is the mean energy of the middle 80% of its filled states, over all its element's atoms, and its marks are the means around their 10% and 90% points. Its count includes its share of the bonds, so a formally empty shell has one too.", "What a shell has below the lowest energy that is counted, as in the 2s bands of N, O and F, is left out, so its count can be short.", "In our tests against measurement (in arXiv:1505.05245 and arXiv:2007.11150), r²SCAN put the d states of Zn and Cd 1.6 to 3.2 eV too high.", "Energies are from the Fermi level, and states are counted down to −12 eV, or −17 for Bi 6s and Zn 3d. A shell may have gaps between its marks, so its centre is a mean and needn't be a level. Weight in a distant band can pull a mark far out, and the centre too.", "Densities of states are of both spins, and are converged to about 5%, except beside narrow peaks and in dips. Those at the Fermi level are averaged over about 0.1 eV, so beside a steep edge they take in its tail.", "The rest of the states lies in shells that aren't named, such as most elements' outer s, or in no orbital, as between the atoms. Most metals' empty p shells aren't projected on, so their neighbours' counts and shares take in part of that weight.", "These states are calculated without spin–orbit coupling, which would split Bi 6p."], "caution": "The crystal's structure or ground state is in some doubt; see the notes after the results.", "structure": {"cell": {"a": 8.21, "b": 9.782, "c": 10.318}, "sites": [["Bi", "8j", 0.1228, 0.3045, 0], ["Zn", "4a", 0, 0, 0.25], ["F", "4d", 0.5, 0, 0], ["F", "8j", 0.1422, 0.7118, 0], ["F", "16k", 0.0764, 0.141, 0.1313], ["F", "16k", 0.2282, 0.4001, 0.1536]], "relaxed_in": "r²SCAN", "starting_structure": "a calculated one from the Alexandria database"}, "values": {"filled_shells": {"Bi 6s": {"electrons_per_atom": 1.2, "centre_eV": -9.13, "lower_mark_eV": -10.8, "upper_mark_eV": -1.3}, "Bi 6p": {"electrons_per_atom": 0.8, "centre_eV": -5.47, "lower_mark_eV": -6.9, "upper_mark_eV": -3.4}, "Zn 3d": {"electrons_per_atom": 9.9, "centre_eV": -4.7, "lower_mark_eV": -6.1, "upper_mark_eV": -2.8}, "F 2p": {"electrons_per_atom": 5.6, "centre_eV": -3.48, "lower_mark_eV": -6.0, "upper_mark_eV": -2.3}}, "states_at_the_fermi_level_per_eV_per_atom": 0.13, "mean_states_per_eV_per_atom_in_ranges_from_the_fermi_level": {"−1.5 to 0 eV": 0.048, "−0.3 to 0 eV": 0.11, "0 to 0.3 eV": 0.14, "0 to 1.5 eV": 0.14}, "shares_at_the_fermi_level_percent": {"F 2p": 58, "Bi 6s": 33, "Bi 6p": 2, "Zn 3d": 1, "the rest": 5}, "states_at_the_fermi_level_per_eV_per_atom_of_its_element": {"Bi 6s": 0.3, "Bi 6p": 0.021, "Zn 3d": 0.027, "F 2p": 0.096}}, "ground_state": {"method": "r²SCAN", "program": "our DFT code", "energy_above_hull_meV_per_atom": 102, "magnetic_order": "none"}, "notes_on_the_results": {"notes": ["Within 1.5 eV of the Fermi level the density of states, per eV and atom and averaged over about 0.1 eV, is highest (0.21) at +0.85 eV. It stays above half of that from −0.23 to +1.33 eV. Unaveraged, it is under 0.002, as in a gap or a very light band, from about −1.97 to −1.42 eV.", "The remaining notes are on the crystal's structure and ground state.", "The ground state's Fermi level lies about 1.5 eV above a gap of about 0.6 eV, with 2 electrons between them for every 28 atoms.", "By the formula's charges, its Bi has a partly filled s shell, so in the real crystal those ions may split into two valences and open a gap. In our tests BaBiO₃, SrBiO₃ and BiO₂ were metals with one Bi site, but had gaps in lower forms with two."]}, "run_times": {"this_property": ["Our DFT code, r²SCAN single point with density of states (28 atoms, 6×6×6 k-mesh, 11×11×11 k-mesh for the density of states): 96 s on 16 vCPUs (AMD EPYC)."]}}